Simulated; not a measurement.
{"material": "amorphous B₄₇Al₃₃Si₂₀ oxide", "nominal_atomic_percent": {"Al": 12.69, "B": 18.08, "O": 61.54, "Si": 7.69}, "how_its_cells_were_made": "The learned potential PET-MAD-S 1.6 cooled 6 melts of about 99 atoms (starting temperature 3200 to 4300 K) at 87 to 120 K/ps, with its pressure corrected to DFT's, to 45% of their starting temperature, and then to 300 K in a few ps. VASP, in r²SCAN+rVV10 without spin, then relaxed each glass's atoms and volume at 0 K. Springs kept the hot anions from pairing. So fast a quench leaves more disorder than a real glass has, and the composition may really crystallise or unmix.", "cell": "Number 1 of 6. One cell's values scatter about the glass's.", "atoms_in_the_cell": {"Al": 12, "B": 18, "O": 61, "Si": 8}, "structure": {"method": "A learned potential's quench, last relaxed in r²SCAN+rVV10 by our DFT code.", "cubic_cell_side_angstrom": 10.939, "positions_angstrom": {"Al": [[4.64, 6.03, 8.99], [2.52, 5.21, 2.61], [7.06, 10.14, 9.37], [8.66, 8.14, 8.64], [7.5, 1.57, 7.74], [9.32, 7.45, 5.54], [2.73, 9.69, 4.37], [9.27, 3.57, 7.73], [0.92, 8.93, 6.24], [9.83, 2.52, 3.49], [4.28, 0.78, 3.48], [0.76, 0.58, 3.92]], "B": [[10.78, 4.06, 10.2], [9.99, 1.06, 6.16], [2.58, 5.32, 5.2], [5.03, 3.1, 3.2], [3.4, 2.63, 1.18], [10.76, 6.12, 9.15], [6.37, 3.98, 8.55], [6.53, 7.54, 10.1], [0.75, 6.19, 6.82], [6.28, 2.61, 5.39], [0.23, 10.89, 7.94], [5.48, 9.45, 5.21], [7.29, 6.51, 3.69], [2.91, 8.59, 1.59], [1.02, 7.3, 1.85], [4.48, 3.57, 10.01], [9.55, 0.57, 1.88], [5.14, 5.59, 3.01]], "O": [[2.36, 1.65, 0.92], [8.55, 9.24, 1.89], [2.6, 4.45, 4.19], [9.17, 10.79, 5.93], [5.54, 3.1, 9.21], [9.28, 4.81, 6.5], [5.17, 0.13, 2.17], [10.45, 1.56, 4.85], [3.76, 9.27, 0.76], [9.62, 6.8, 8.92], [9.21, 4.04, 3.93], [2.64, 8.55, 5.93], [0.06, 3.21, 0.33], [4.34, 2.84, 0.21], [8.5, 8.44, 6.81], [0.27, 0.79, 6.87], [0.04, 7.3, 6.21], [5.19, 8.29, 5.87], [2.55, 0.52, 3.81], [1.07, 6.15, 2.53], [6.82, 9.79, 5.1], [4.05, 2.42, 2.53], [3.64, 6.17, 5.41], [0.49, 2.21, 2.72], [4.05, 6.01, 2.43], [2.38, 3.85, 1.49], [3.79, 4.68, 9.69], [7.12, 10.6, 7.6], [5.6, 4.26, 2.93], [2.86, 8.76, 2.94], [5.37, 6.96, 10.27], [5.4, 2.27, 4.29], [0.76, 6.0, 8.15], [0.04, 5.41, 10.31], [10.76, 0.47, 9.16], [8.87, 9.63, 9.58], [6.33, 1.77, 6.41], [6.09, 5.25, 8.26], [6.89, 8.28, 8.93], [9.52, 8.54, 4.25], [0.95, 9.92, 4.79], [6.03, 10.21, 10.71], [4.49, 10.26, 4.71], [10.3, 3.55, 9.05], [7.58, 3.36, 8.22], [8.02, 0.94, 9.44], [6.99, 3.79, 5.3], [5.98, 6.36, 3.8], [8.11, 6.23, 4.86], [10.88, 8.15, 1.97], [10.41, 10.67, 2.74], [9.1, 1.99, 6.9], [2.03, 7.72, 1.0], [8.84, 1.53, 2.46], [3.84, 7.09, 7.87], [6.02, 8.62, 1.89], [7.58, 7.51, 0.07], [9.71, 0.38, 0.56], [1.47, 5.41, 6.02], [0.48, 9.56, 7.78], [7.93, 6.87, 2.58]], "Si": [[7.48, 8.07, 1.57], [7.89, 9.94, 6.3], [9.89, 9.06, 2.79], [5.22, 9.86, 1.13], [1.2, 2.7, 1.32], [3.85, 7.48, 6.34], [9.41, 0.21, 9.95], [8.39, 4.57, 5.18]]}}, "density": {"method": "The volume that VASP's r²SCAN+rVV10 gave after the learned potential's quench.", "known_error": "It was 4% from the measured density (root mean square) in 45 oxide glasses and dense films.", "g_per_cm3": 2.18}, "thermal_conductivity": {"method": "Calculated by the harmonic theory of Allen and Feldman, in r²SCAN+rVV10 without spin, by our plane-wave PAW DFT code. That relaxed the cell's atoms again at its volume, to 0.003 eV/Å, and found its force constants by perturbation theory, at 500 eV and Γ. They were interpolated to 4×4×4 wavevectors, with the long-ranged forces of the Born charges. A mode's diffusivity sums its couplings to the others by the heat flux, and we gave that sum's delta function a Gaussian's standard deviation of 1.8 meV, which is four spacings of the lower half of the modes. The modes have Bose–Einstein statistics, and the structure is frozen at every temperature. Anharmonicity, the long free paths of sound waves, any electrons' heat and a film's interfaces are left out.", "known_error": "It usually reads low, and it failed its check on films. For about 55 bulk oxide glasses at room temperature, it gave a median 0.8 of the measured value, and 0.65 to 1.1 for eight in ten. About a quarter of those were measured as diffusivities, which we multiplied by our own heat capacities. For 19 oxide and nitride films the median was 0.8 too, but that range was 0.5 to 1.6, and it predicted the changes between one laboratory's films no better than assuming none. In–Zn and In–Ga–Zn oxides read 0.45 to 0.75, and no oxide of Hf or Zr could be checked. Other temperatures are nearly unchecked, and the cold values can be much lower still, as Si₃N₄'s was at 100 K.", "at_300_k_w_per_m_k": 0.717, "along_x_y_and_z_at_300_k_w_per_m_k": [0.732, 0.606, 0.813], "by_temperature_w_per_m_k": {"100 K": 0.335, "150 K": 0.471, "200 K": 0.575, "250 K": 0.655, "300 K": 0.717, "400 K": 0.805, "500 K": 0.862, "600 K": 0.9}}, "dielectric_response": {"method": "Perturbation theory in r²SCAN+rVV10 by our DFT code, on a shifted 2×2×2 mesh, with the ions' part from the harmonic modes at Γ. One soft mode can dominate that part in a cell.", "known_error": "These weren't themselves checked against measurements. In 356 oxide cells both constants were a median 2% above those of a method in VASP, whose static constant erred by about 25% against measured oxides. That one was 1.6 to 1.8 times too high for five of nine films with much La or Zr, and only 0.4 to 0.6 of the four highest measured constants, those of Nb₂O₅, SrTa₂O₆, LaLuO₃ and a bismuth borate.", "electronic_dielectric_constant": 2.23, "static_dielectric_constant": 4.35, "mean_born_charges_e": {"Al": 2.7, "B": 2.22, "O": -1.6, "Si": 3.15}}, "run_times": ["r²SCAN+rVV10 relaxation, perturbation theory with a field and Allen–Feldman sums in our DFT code (99 atoms): 341 s on 16 vCPUs (AMD EPYC)."]}